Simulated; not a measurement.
{"formula": "NaLuO2", "space_group": "R-3m", "property": "refractive index and optical absorption", "method": {"name": "r²SCAN by independent particles, moved to HSE06's gap, without excitons, local fields, phonons or spin–orbit coupling", "program": "dft", "known_error": "In our tests on 54 crystals with direct gaps over 1.2 eV, it missed the refractive index measured below the gap by 3% on average, while Abbe numbers were about a quarter too high, and absorption near the edge was often only half the measured."}, "notes": ["r²SCAN puts lutetium's filled 4f level too high, so it may form the valence top here or mix into it, where a real crystal's doesn't.", "The remaining notes are on the crystal's structure and ground state.", "The gap in r²SCAN is typically 20 to 30% too narrow, by our tests."], "values": {"refractive_index_at_long_wavelengths": 1.83, "electronic_permittivity": 3.35, "refractive_index_at_589_nm": 1.86, "refractive_index_at_589_nm_by_polarisation": {"across c": 1.89, "along c": 1.79}, "birefringence_at_long_wavelengths": 0.088, "birefringence_at_589_nm": 0.094, "abbe_number": 44, "onset_of_direct_absorption_at_1_per_μm_eV": 5.62, "onset_above_band_gap_eV": 0.03, "onset_of_direct_absorption_at_10_per_μm_eV": 6.55, "direct_absorption_at_589_nm_per_μm": 0, "efficiency_of_an_ideal_solar_cell_0.5_μm_thick_by_direct_absorption_percent": 0.0}, "structure": {"cell": {"a": 3.317, "c": 16.441}, "sites": [["Na", "3a", 0, 0, 0], ["Lu", "3b", 0, 0, 0.5], ["O", "6c", 0, 0, 0.2371]], "relaxed_in": "r²SCAN", "starting_structure": "a calculated one from the Materials Project"}, "ground_state": {"method": "r²SCAN", "program": "dft", "energy_above_hull_meV_per_atom": 0, "magnetic_order": "none"}, "notes_on_the_results": {"notes": ["Every transition is moved up by 1.17 eV, which makes the least direct gap 5.59 eV, as in HSE06. That is also its band gap.", "The transition across r²SCAN's least direct gap, at Γ, is allowed: its Kane energy 2|p|²/m is 4.20 eV, as a mean over polarisations (6.3 across c and 0.00 along c). That is summed over the 2 transitions within about 0.03 eV of the lowest. Another strong transition lies only 0.12 eV higher, and isn't counted.", "Some polarisation reaches 1 per μm at 5.61 eV, and at 5.72 eV all of them do, a spread of 0.12 eV. By axis, it is first reached at 5.61 eV across c and 5.72 eV along c.", "Up to 13 eV, the mean ε₂, smoothed by 0.1 eV, has peaks of 4.2 at 7.3 eV, 3.5 at 8.6 eV and 3.8 at 10.4 eV.", "The onsets share the error of HSE06's gap. In our tests on crystals other than halides to which it gave 4 to 6 eV, HSE06 missed 14 measured band gaps by 0.4 eV on average, nearly always too narrow, and 28 edges of absorption by as much, either way."]}, "run_times": {"this_property": ["HSE06 single point with band energies (4 atoms, 108 k-points, bands at 2 k-points): 5 s on 16 vCPUs (AMD EPYC).", "r²SCAN single point with independent-particle optics (4 atoms, 338 k-points, 169-point k-mesh for the optics, 41 bands, k·p interpolation between the k-points): 15 s on 4 vCPUs (AMD EPYC).", "r²SCAN single point with independent-particle optics (4 atoms, 338 k-points, 1 k-point for the optics, 13 empty bands): 5 s on 4 vCPUs (AMD EPYC).", "Together these used 2.7 vCPU-minutes."]}}